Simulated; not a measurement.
{"formula": "K2NiRh2O6", "space_group": "C2/m", "property": "refractive index and optical absorption", "method": {"name": "r²SCAN+U by independent particles, moved to HSE06's gap, without excitons, local fields, phonons or spin–orbit coupling", "program": "dft", "known_error": "We have no test on magnets, and in our tests on 54 other crystals with direct gaps over 1.2 eV, it missed the refractive index measured below the gap by 3% on average."}, "notes": ["The onsets share the error of HSE06's gap. In our tests on 44 magnetic insulators of 3d metals, HSE06 missed the measured gap, mostly an edge of absorption, by 0.7 eV on average, and was usually too wide.", "Coordinates of k are in the reciprocal axes of the conventional cell.", "The remaining notes are on the crystal's structure and ground state.", "r²SCAN+U can choose the wrong magnetic order, or give one to a crystal that really has none."], "caution": "Some of these results are doubtful; see the notes after them.", "values": {"refractive_index_at_long_wavelengths": 2.78, "electronic_permittivity": 8.02, "refractive_index_at_589_nm": 2.69, "refractive_index_at_589_nm_by_polarisation": {"at 47° from b": 1.72, "at 44° from c": 2.08, "at 34° from a": 4.27}, "birefringence_at_long_wavelengths": 1.334, "birefringence_at_589_nm": 2.544, "abbe_number": null, "onset_of_direct_absorption_at_1_per_μm_eV": 1.26, "onset_above_band_gap_eV": 0.03, "onset_of_direct_absorption_at_10_per_μm_eV": 1.27, "direct_absorption_at_589_nm_per_μm": 10, "efficiency_of_an_ideal_solar_cell_0.5_μm_thick_by_direct_absorption_percent": 31.9}, "structure": {"cell": {"a": 5.27, "b": 9.236, "c": 6.239, "beta": 105.89}, "sites": [["K", "4g", 0, 0.1642, 0], ["Ni", "2c", 0, 0, 0.5], ["Rh", "4h", 0, 0.335, 0.5], ["O", "4i", 0.29, 0, 0.3301], ["O", "8j", 0.2236, 0.168, 0.6655]], "relaxed_in": "r²SCAN+U (U = 2.4 eV on Ni)", "starting_structure": "a guess, made by putting other elements into another crystal's structure, and relaxing or resizing it with learned potentials"}, "ground_state": {"method": "r²SCAN+U", "program": "dft", "energy_above_hull_meV_per_atom": 14, "magnetic_order": "ferrimagnetic", "kind_of_order_is_decided_in_this_method": false}, "notes_on_the_results": {"notes": ["Every transition is moved up by 1.06 eV, which makes the least direct gap 1.26 eV, as in HSE06. The band gap in HSE06 is 1.23 eV, and without phonons nothing is absorbed between the two.", "The transition across r²SCAN+U's least direct gap, at a point near k = (0.1, 0.37, 0.23), is weak: its Kane energy 2|p|²/m is 0.03 eV, as a mean over polarisations. No transition at that point up to 3.0 eV higher has a mean Kane energy of 1 eV. But absorption is strong just above that gap, so the transition across the least direct gap doesn't describe the edge.", "The polarisations' onsets lie close together: their spread, from where one reaches 1 per μm to where all do, is 0.06 eV.", "Up to 8 eV, the mean ε₂, smoothed by 0.1 eV, has 7 peaks, of which the lowest in energy and the most prominent are 11 at 1.4 eV, 4.7 at 2.2 eV, 3.1 at 2.8 eV and 6.4 at 6.7 eV.", "Light of 589 nm lies above the direct gap, so the index there is the real part of a complex one, which we haven't tested and which can change fast with the wavelength. The mean index rises by 0.4499 from 656 to 486 nm, for an Abbe number of 3.8, which doesn't count, since the crystal absorbs at or near those wavelengths.", "The mean indices, the absorption, its onsets and the efficiency are from n and k averaged over the three principal polarisations, whose permittivities are the eigenvalues of the complex tensor. The electronic permittivity is the mean of those eigenvalues in the static limit, and so needn't be the mean index squared. At 589 nm the three polarisations have indices of 1.75, 2.06 and 4.26, and coefficients 4πk/λ of 4.0, 1.3 and 26 per μm. The principal polarisations aren't all linear here, so their indices differ from those of linear ones, which give the birefringence. Where the polarisations differ much, a real film or powder can be far from their mean, depending on its grains' size and orientation.", "Sunlight (AM1.5G) offers 38.4 mA/cm² above the band gap of 1.23 eV, of which a film 500 nm thick on a mirror, with no reflection at its front, absorbs 37.0. With only the radiative loss of a perfect absorber with that gap, a film's efficiency would be 31.9%. That is as uncertain as the absorption near the edge.", "The shift exceeds the gap that it corrects, so the strength of the absorption near the edge is uncertain. Where that absorption is strong, the index is uncertain too, even at long wavelengths. In a magnet one shift for all transitions is crude, and those within an ion's own shell, which colour many such crystals, are missing. Its magnetic order, with its orbitals, has less symmetry than the given structure, and so adds to any difference between polarisations. Domains, or warmth, would average that part out.", "HSE06 can hold up moments and open a false gap in a compound of a 4d or 5d metal that is really a metal, as many ruthenates and molybdates are.", "The remaining notes are on the crystal's structure and ground state.", "A distortion to a lower symmetry strains the crystal by up to 1.1% and shifts atoms by up to 0.06 Å, which is averaged out in the structure that is given.", "The crystal has moments on Rh, which has no U, and in our tests on such compounds so narrow a gap in r²SCAN+U was typically a seventh of HSE06's.", "The ground state leaves out spin–orbit coupling, which is strong on Rh, and can change or remove the moments, and with them the order and any gap."]}, "run_times": {"this_property": ["HSE06 single point with band energies (11 atoms, 48 k-points, bands at 9 k-points, spin-polarised): 46 s on 16 vCPUs (Intel Xeon).", "r²SCAN+U single point with independent-particle optics (11 atoms, 280 k-points, 101 bands, k·p interpolation between the k-points, spin-polarised): 67 s on 16 vCPUs (Intel Xeon).", "r²SCAN+U single point with independent-particle optics (11 atoms, 280 k-points, 1 k-point for the optics, 29 empty bands, spin-polarised): 62 s on 16 vCPUs (Intel Xeon).", "Together these used 47 vCPU-minutes."]}}